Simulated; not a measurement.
{"formula": "CsYHgSe3", "space_group": "Cmcm", "property": "the band gap in the modified Becke–Johnson potential, a semilocal stand-in for a hybrid", "method": {"name": "the mBJ potential, starting from the crystal as relaxed in r²SCAN+rVV10", "program": "VASP 6.6.1", "run_in": "mBJ", "in_general": "Tran and Blaha's potential (2009) is made for gaps. It is self-consistent on the ground state's structure and magnetic order, without spin–orbit coupling. In our tests against measured gaps, it erred by 0.2 eV without bias for 29 common s–p semiconductors, where r²SCAN was 0.55 too low. mBJ averaged 0.7 too low for wide-gap insulators, 0.4 for empty d shells and 1.3 for copper(I). Open d shells can be far off. VASP gives the potential and its levels, and our own scripts find the band edges.", "caveats": ["The authors of mBJ fitted its two parameters to the measured band gaps of 23 solids, and this crystal may have been among them."]}, "values": {"band_gap_in_mBJ_in_eV": 2.3, "excess_of_the_least_direct_gap_over_the_band_gap_in_mBJ_in_eV": 0}, "structure": {"cell": {"a": 4.237, "b": 15.836, "c": 11.044}, "sites": [["Cs", "4c", 0, 0.2563, 0.25], ["Y", "4a", 0, 0, 0], ["Hg", "4c", 0, 0.549, 0.25], ["Se", "4c", 0, 0.9401, 0.25], ["Se", "8f", 0, 0.3777, 0.5401]], "relaxed_in": "r²SCAN+rVV10", "starting_structure": "a measured one from the Crystallography Open Database"}, "notes_on_the_results": {"notes": ["Band gap in mBJ, by VASP, on the structure that r²SCAN+rVV10 gave: 2.30 eV, direct, at Γ.", "The potential's strength c, which follows from the cell's mean of |∇ρ|/ρ, is 1.26. Becke and Johnson's own potential has c = 1.", "Band gap in r²SCAN+rVV10 itself, by our DFT code in the ground state: 1.84 eV, direct, at Γ."]}, "run_times": {"this_calculation": ["VASP, mBJ ground state and band-edge search (12 atoms, 24 k-points): 4.5 min on 16 vCPUs (AMD EPYC)."]}}